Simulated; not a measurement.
{"series": "Ne through sheets with one chalcogen vacancy in the upper face", "what_changes": "the sheet", "about": "These values are gathered from the members' own records, and the series may have further members that aren't given here. A pair of members is compared in the methods that have both. The methods disagree on it if two put it in opposite orders, each by more than any stated margin, and it's otherwise too close to tell if one is within that margin. Signs are counted likewise. A percentage is null where the mean size is within the margin. Agreement between methods doesn't show that they're right.", "quantities": [{"quantity": "the highest saddle on the lowest way through that was found, over the free gas and the empty sheet (negative where it's no barrier to a molecule that comes from the gas), in eV", "methods_and_checks": ["Plane-wave PAW DFT in VASP 6.6.1, on a neutral, free-standing sheet. r²SCAN+rVV10 (in TaS₂ and NbS₂, rev-vdW-DF2) relaxed the minima and paths, which the learned potential PET-MAD-S 1.6 proposed, and the other functionals are single points at its structures. Energies are static, with no zero-point terms. This kind missed four of its five marks against measurements, in r²SCAN+rVV10, one of them only for want of two rates. The barriers out of bilayer silica's cage for Ar, Kr and Xe are 1% under, 11% over and 22% over those that we infer from release temperatures on Ru (Zhong et al., Adv. Funct. Mater. 29, 1806583), so their rise from Ar to Xe is 57% too steep. Ten wells on graphene are 19% deeper in all than values scaled from graphite's, and neon's twice as deep. Three wells' heights are within 4%. Of twelve measured limits on rates through perfect sheets, ten are met, and for two we have no rate. We found no measured barrier for a known vacancy, boundary or hole, so those are unchecked. The search can miss a lower path or minimum. Eight random cases were searched again, harder and from another seed: seven gave the same within 2 meV, and one a top 16% higher. In cells 1.8 times as large, three cases on graphene and h-BN had tops and wells within 7%. The other functionals are at the main one's lattice constant, so part of their spread is strain. In graphene and h-BN, RPBE gains about 0.8 eV for each Å by which the sheet's bonds lengthen in all, which can be most of a low barrier, and rev-vdW-DF2 a third of that. On the chalcogenides that turns the relaxations' noise into up to 0.01 eV, or all of helium's well. "], "members": [{"member": "monolayer 1H-MoSe₂", "note": "In the well that counts as within the opening the gas lies outside the sheet, one of whose atoms is 1.6 Å from its place, so its energy includes that change.", "r²SCAN+rVV10": 6.23, "HSE06+D3(BJ)": 5.88, "rev-vdW-DF2": 6.3, "RPBE+D3(0)": 6.8}, {"member": "monolayer 1H-MoS₂", "r²SCAN+rVV10": 8.12, "HSE06+D3(BJ)": 8.3, "rev-vdW-DF2": 8.14, "RPBE+D3(0)": 8.64}, {"member": "monolayer 1H-MoTe₂", "note": "There is no barrier to give, as the learned potential found no way on which the gas came through whole and left the sheet's atoms in their places. DFT didn't test that."}, {"member": "monolayer 1H-WSe₂", "note": "In the well that counts as within the opening the gas lies outside the sheet, one of whose atoms is 1.7 Å from its place, so its energy includes that change.", "r²SCAN+rVV10": 6.96, "HSE06+D3(BJ)": 7.01, "rev-vdW-DF2": 6.93, "RPBE+D3(0)": 7.4}, {"member": "monolayer 1H-WS₂", "r²SCAN+rVV10": 9.16, "HSE06+D3(BJ)": 9.5, "rev-vdW-DF2": 9.06, "RPBE+D3(0)": 9.63}, {"member": "monolayer 1T-HfS₂", "r²SCAN+rVV10": 3.52, "HSE06+D3(BJ)": 3.64, "rev-vdW-DF2": 3.49, "RPBE+D3(0)": 3.83}], "agreement": {"margin": 0.05, "all methods": {"on_each_member's_sign": {"agree": 5, "disagree": 0}, "on_each_pair's_order": {"agree": 10, "disagree": 0}}, "HSE06+D3(BJ) against r²SCAN+rVV10": {"on_each_member's_sign": {"agree": 5, "disagree": 0}, "on_each_pair's_order": {"agree": 10, "disagree": 0}, "mean_difference": 0.068, "mean_absolute_difference_as_percent_of_the_mean_size": 3.1, "mean_absolute_difference_in_changes_between_members_as_percent_of_their_mean_size": 11.5}, "rev-vdW-DF2 against r²SCAN+rVV10": {"on_each_member's_sign": {"agree": 5, "disagree": 0}, "on_each_pair's_order": {"agree": 10, "disagree": 0}, "mean_difference": -0.014, "mean_absolute_difference_as_percent_of_the_mean_size": 0.7, "mean_absolute_difference_in_changes_between_members_as_percent_of_their_mean_size": 3.0}, "RPBE+D3(0) against r²SCAN+rVV10": {"on_each_member's_sign": {"agree": 5, "disagree": 0}, "on_each_pair's_order": {"agree": 10, "disagree": 0}, "mean_difference": 0.462, "mean_absolute_difference_as_percent_of_the_mean_size": 6.8, "mean_absolute_difference_in_changes_between_members_as_percent_of_their_mean_size": 4.6}}}, {"quantity": "the lowest unbonded minimum that was found at the opening before any hump of the way through, from above, over the free gas and the empty sheet (negative where it binds), in eV", "methods_and_checks": ["Plane-wave PAW DFT in VASP 6.6.1, on a neutral, free-standing sheet. r²SCAN+rVV10 (in TaS₂ and NbS₂, rev-vdW-DF2) relaxed the minima and paths, which the learned potential PET-MAD-S 1.6 proposed, and the other functionals are single points at its structures. Energies are static, with no zero-point terms. This kind missed four of its five marks against measurements, in r²SCAN+rVV10, one of them only for want of two rates. The barriers out of bilayer silica's cage for Ar, Kr and Xe are 1% under, 11% over and 22% over those that we infer from release temperatures on Ru (Zhong et al., Adv. Funct. Mater. 29, 1806583), so their rise from Ar to Xe is 57% too steep. Ten wells on graphene are 19% deeper in all than values scaled from graphite's, and neon's twice as deep. Three wells' heights are within 4%. Of twelve measured limits on rates through perfect sheets, ten are met, and for two we have no rate. We found no measured barrier for a known vacancy, boundary or hole, so those are unchecked. The search can miss a lower path or minimum. Eight random cases were searched again, harder and from another seed: seven gave the same within 2 meV, and one a top 16% higher. In cells 1.8 times as large, three cases on graphene and h-BN had tops and wells within 7%. The other functionals are at the main one's lattice constant, so part of their spread is strain. In graphene and h-BN, RPBE gains about 0.8 eV for each Å by which the sheet's bonds lengthen in all, which can be most of a low barrier, and rev-vdW-DF2 a third of that. On the chalcogenides that turns the relaxations' noise into up to 0.01 eV, or all of helium's well. "], "members": [{"member": "monolayer 1H-MoSe₂", "r²SCAN+rVV10": -0.086, "HSE06+D3(BJ)": -0.065, "rev-vdW-DF2": -0.053, "RPBE+D3(0)": -0.056}, {"member": "monolayer 1H-MoS₂", "r²SCAN+rVV10": -0.087, "HSE06+D3(BJ)": -0.064, "rev-vdW-DF2": -0.052, "RPBE+D3(0)": -0.053}, {"member": "monolayer 1H-MoTe₂", "r²SCAN+rVV10": -0.088, "HSE06+D3(BJ)": -0.058, "rev-vdW-DF2": -0.054, "RPBE+D3(0)": -0.06}, {"member": "monolayer 1H-WSe₂", "r²SCAN+rVV10": -0.089, "HSE06+D3(BJ)": -0.058, "rev-vdW-DF2": -0.061, "RPBE+D3(0)": -0.068}, {"member": "monolayer 1H-WS₂", "r²SCAN+rVV10": -0.088, "HSE06+D3(BJ)": -0.054, "rev-vdW-DF2": -0.061, "RPBE+D3(0)": -0.067}, {"member": "monolayer 1T-HfS₂", "r²SCAN+rVV10": -0.131, "HSE06+D3(BJ)": -0.065, "rev-vdW-DF2": -0.06, "RPBE+D3(0)": -0.069}], "agreement": {"margin": 0.02, "all methods": {"on_each_member's_sign": {"agree": 6, "disagree": 0}, "on_each_pair's_order": {"agree": 0, "disagree": 0, "too_close_to_tell": 15}}, "HSE06+D3(BJ) against r²SCAN+rVV10": {"on_each_member's_sign": {"agree": 6, "disagree": 0}, "on_each_pair's_order": {"agree": 0, "disagree": 0, "too_close_to_tell": 15}, "mean_difference": 0.0342, "mean_absolute_difference_as_percent_of_the_mean_size": 36.0, "mean_absolute_difference_in_changes_between_members_as_percent_of_their_mean_size": null}, "rev-vdW-DF2 against r²SCAN+rVV10": {"on_each_member's_sign": {"agree": 6, "disagree": 0}, "on_each_pair's_order": {"agree": 0, "disagree": 0, "too_close_to_tell": 15}, "mean_difference": 0.038, "mean_absolute_difference_as_percent_of_the_mean_size": 40.1, "mean_absolute_difference_in_changes_between_members_as_percent_of_their_mean_size": null}, "RPBE+D3(0) against r²SCAN+rVV10": {"on_each_member's_sign": {"agree": 6, "disagree": 0}, "on_each_pair's_order": {"agree": 0, "disagree": 0, "too_close_to_tell": 15}, "mean_difference": 0.0327, "mean_absolute_difference_as_percent_of_the_mean_size": 34.4, "mean_absolute_difference_in_changes_between_members_as_percent_of_their_mean_size": null}}}]}